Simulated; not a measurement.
{"material": "amorphous Ga₀.₈Hf₀.₂O₁.₆ on monolayer WSe₂", "family": "amorphous insulators on monolayer channels", "design": {"channel": "WSe2", "host": "Ga", "guest": "Hf", "share": 0.2, "nitrogen": 0}, "what": "one periodic stack of amorphous Ga₀.₈Hf₀.₂O₁.₆ and monolayer WSe₂, with two interfaces", "formula": "Ga44Hf11W12H8O92Se24", "method": "A stack is periodic, with one perfect trigonal prismatic sheet of 12 formula units between the two faces of a film of the insulator. The film was melted and quenched alone by the learned potential PET-MAD, with every mass set to 25 u, and four hydrogens on each face, which extra anions balance (two H₂O in an oxide). Restraints kept it within 21 Å, the anions apart, and each hydrogen on an anion near its face. That potential, with D3's dispersion, laid the sheet on the film and set the stack's height. Then r²SCAN+rVV10 relaxed its atoms for up to about eight steps at Γ, and r²SCAN at one other k-point lined up the sheet and the film's middle by the potentials at their atoms. The insulator's edges are medians over 6 cells of the glass alone, which PET-MAD quenched and r²SCAN relaxed. They are from PBE0 with 1/ε∞ of exact exchange, in one snapshot of PET-MAD's zero-point and 300 K vibrations. The sheet is cut from the 2H crystal, as r²SCAN+rVV10 relaxes that. Its edges are the free sheet's in HSE06, each moved as spin–orbit coupling moves r²SCAN's. The code is our DFT code, but for the crystal, the spin–orbit shifts and the glass's ε∞, which are VASP's.", "check_against_measurements": {"summary": "This method failed its check, against 20 barriers for holes by photoemission on MoS₂ and WS₂ of one or more layers. A change of insulator was 1.31 eV off (root mean square), where 0.5 was allowed and predicting no change gives 1.28. The values were 1.0 eV off, and the worst, one each of TiO₂ and ZnO, 2.5 eV. Three changes of channel on silica were 0.95 eV off, against 0.57. Six conduction edges by internal photoemission were from 0.4 eV too low to 1.4 eV too high. These figures are from before hydrogen was tethered to the anions in the melt. The channel's gap, which the barrier for electrons subtracts, is unchecked, as are the density, the permittivity and the bonds.", "properties": {}}, "caveats": ["The barriers rest on the dipoles of the film's faces, which the potential and the assumed amount of hydrogen set, and the standard errors leave that out. The potential feels no long-range field, and nothing keeps a film unpolarised. So a stack's barriers are for the film's middle, between faces whose own can differ by 2 eV. An insulator that is grown on a sheet may meet it quite differently, and its screening of the sheet's gap isn't included.", "A stack has a gap if r²SCAN gives it over 0.3 eV at its one k-point. The others are averaged in, and the mean is unsound if they are the majority.", "By our own rule, a cell is partly crystallised if its cations' strongest Bragg peak is over half a perfect crystal's. Glassy ones have 0.15 to 0.4 of it, and some lie between.", "The hybrid's gaps of these glasses can miss those of real films by about 2 eV either way. Silica's is 9.9 eV against a measured 8.9 (Afanas'ev and Stesmans, 2000).", "The quick quench leaves defects in some films, such as molecules of water, or silicon with under four anions."], "this_stack": {"electron_barrier_ev": -0.117, "hole_barrier_ev": 3.43, "r2scan_gap_at_one_k_point_ev": 1.709}, "mean_of_all_stacks": {"electron_barrier_ev": -0.047, "hole_barrier_ev": 3.36, "percent_with_a_gap": 100.0}, "partly_crystallised": false, "strongest_bragg_peak_of_the_cations": 0.197, "closest_pair_across_without_hydrogen": {"atoms": "Se–O", "angstrom": 2.92}, "hydrogens_on_no_anion": 0, "oxygens_with_two_or_more_hydrogens": 1, "quench_ps": 15.3, "structure_from_learned_potential": {"lattice_angstrom": [[11.424, 0.0, 0.0], [-5.712, 9.894, 0.0], [0.0, 0.0, 26.96]], "sites_fractional": [["W", 0.1607, 0.6623, 0.062], ["Se", 0.8264, 0.3273, 0.0004], ["Se", 0.8257, 0.3281, 0.1235], ["W", 0.3265, 0.9948, 0.0609], ["Se", 0.9937, 0.6625, 0.0006], ["Se", 0.9929, 0.6616, 0.1234], ["W", 0.1599, 0.1615, 0.0615], ["Se", 0.8268, 0.8292, 0.9997], ["Se", 0.8258, 0.8277, 0.1234], ["W", 0.3281, 0.4954, 0.0619], ["Se", 0.9927, 0.1616, 0.0003], ["Se", 0.9935, 0.1613, 0.1236], ["W", 0.4934, 0.828, 0.0617], ["Se", 0.1604, 0.4943, 0.001], ["Se", 0.1603, 0.495, 0.1235], ["W", 0.4924, 0.3281, 0.0606], ["Se", 0.1592, 0.9949, 0.9995], ["Se", 0.1598, 0.9941, 0.1223], ["W", 0.6596, 0.6625, 0.0611], ["Se", 0.3257, 0.3286, 0.9996], ["Se", 0.3269, 0.3277, 0.1232], ["W", 0.8263, 0.9947, 0.0619], ["Se", 0.4929, 0.6616, 0.9995], ["Se", 0.4942, 0.6623, 0.1235], ["W", 0.659, 0.1613, 0.0618], ["Se", 0.3267, 0.8273, 0.9997], ["Se", 0.3272, 0.8295, 0.1233], ["W", 0.8272, 0.495, 0.0613], ["Se", 0.4939, 0.1617, 0.9993], ["Se", 0.4915, 0.1622, 0.1224], ["W", 0.9925, 0.8283, 0.0615], ["Se", 0.661, 0.4955, 0.9994], ["Se", 0.6598, 0.495, 0.1217], ["W", 0.9928, 0.3277, 0.0621], ["Se", 0.6601, 0.9951, 0.0003], ["Se", 0.6595, 0.9952, 0.1237], ["O", 0.1899, 0.7993, 0.5777], ["O", 0.367, 0.6512, 0.5663], ["O", 0.8562, 0.6458, 0.5981], ["O", 0.6008, 0.6153, 0.6038], ["O", 0.0427, 0.7155, 0.5012], ["Ga", 0.7868, 0.2707, 0.3462], ["O", 0.4767, 0.9565, 0.5641], ["Ga", 0.8502, 0.8903, 0.7661], ["O", 0.474, 0.5835, 0.7183], ["O", 0.6478, 0.5143, 0.78], ["Hf", 0.7448, 0.9507, 0.3245], ["Ga", 0.8364, 0.6302, 0.7704], ["Ga", 0.4287, 0.6334, 0.4563], ["O", 0.9113, 0.5924, 0.7165], ["O", 0.3855, 0.9532, 0.3907], ["O", 0.3038, 0.9711, 0.4838], ["Ga", 0.5182, 0.9454, 0.4287], ["O", 0.4298, 0.2409, 0.3092], ["Ga", 0.2877, 0.084, 0.4394], ["O", 0.6707, 0.514, 0.6747], ["O", 0.7415, 0.3819, 0.6173], ["O", 0.616, 0.9295, 0.274], ["O", 0.2614, 0.2752, 0.3884], ["O", 0.1515, 0.7016, 0.4078], ["O", 0.6798, 0.8875, 0.5694], ["O", 0.2558, 0.3367, 0.7774], ["O", 0.614, 0.122, 0.3352], ["O", 0.722, 0.6145, 0.5154], ["O", 0.569, 0.1626, 0.229], ["Ga", 0.0075, 0.97, 0.628], ["O", 0.9045, 0.9562, 0.2783], ["Ga", 0.1345, 0.1679, 0.7523], ["Ga", 0.5681, 0.3911, 0.4394], ["O", 0.924, 0.3507, 0.731], ["O", 0.4389, 0.6557, 0.387], ["O", 0.8321, 0.9947, 0.4841], ["Ga", 0.6981, 0.9448, 0.6319], ["O", 0.6191, 0.2528, 0.7371], ["O", 0.7006, 0.7584, 0.3271], ["Ga", 0.4584, 0.1232, 0.3529], ["Ga", 0.5719, 0.0765, 0.7064], ["O", 0.2875, 0.4527, 0.6391], ["Hf", 0.7927, 0.5351, 0.3511], ["O", 0.0622, 0.8655, 0.6595], ["Hf", 0.2179, 0.8408, 0.3426], ["O", 0.2101, 0.1245, 0.2231], ["O", 0.966, 0.8192, 0.7738], ["O", 0.9835, 0.4425, 0.4609], ["O", 0.141, 0.4316, 0.3667], ["O", 0.9188, 0.7387, 0.3633], ["O", 0.1562, 0.2749, 0.5541], ["Ga", 0.5788, 0.638, 0.7813], ["Hf", 0.6619, 0.4739, 0.5681], ["O", 0.8282, 0.463, 0.5292], ["Ga", 0.5352, 0.0294, 0.2725], ["O", 0.7312, 0.1019, 0.7477], ["O", 0.7155, 0.3668, 0.3085], ["Ga", 0.8983, 0.7983, 0.2994], ["Ga", 0.1037, 0.8596, 0.7251], ["Ga", 0.5745, 0.3006, 0.2629], ["Hf", 0.9057, 0.3843, 0.5891], ["O", 0.3191, 0.7693, 0.6445], ["O", 0.6037, 0.4915, 0.3703], ["O", 0.9487, 0.0727, 0.7585], ["O", 0.1787, 0.7537, 0.7371], ["Ga", 0.0176, 0.7669, 0.5669], ["Ga", 0.328, 0.3179, 0.3228], ["Ga", 0.2989, 0.348, 0.4505], ["Hf", 0.3961, 0.7422, 0.7047], ["Ga", 0.7675, 0.2642, 0.7741], ["O", 0.2664, 0.195, 0.4848], ["O", 0.8768, 0.0002, 0.6559], ["O", 0.9278, 0.0205, 0.38], ["Ga", 0.4685, 0.0866, 0.5201], ["O", 0.3648, 0.1055, 0.5706], ["Ga", 0.9713, 0.8909, 0.4056], ["Ga", 0.5024, 0.8174, 0.5407], ["O", 0.7186, 0.8031, 0.8154], ["O", 0.9623, 0.8982, 0.5638], ["O", 0.585, 0.302, 0.5039], ["Ga", 0.5803, 0.3895, 0.7237], ["Ga", 0.1958, 0.6398, 0.5985], ["O", 0.0331, 0.2304, 0.4393], ["O", 0.9941, 0.5049, 0.9145], ["Hf", 0.7782, 0.8284, 0.5172], ["Ga", 0.0576, 0.5124, 0.4014], ["O", 0.8051, 0.2848, 0.839], ["O", 0.1561, 0.964, 0.397], ["O", 0.6995, 0.0958, 0.6562], ["Ga", 0.8533, 0.5539, 0.6539], ["O", 0.0222, 0.5461, 0.6362], ["O", 0.7568, 0.0186, 0.873], ["O", 0.8778, 0.7889, 0.458], ["O", 0.665, 0.9503, 0.3948], ["O", 0.7354, 0.7413, 0.7285], ["Ga", 0.1326, 0.2862, 0.6228], ["O", 0.4076, 0.0546, 0.6657], ["Ga", 0.5499, 0.6098, 0.3504], ["O", 0.8821, 0.1839, 0.3212], ["Ga", 0.0972, 0.0515, 0.275], ["Hf", 0.0585, 0.5556, 0.748], ["O", 0.0929, 0.8911, 0.2959], ["O", 0.4412, 0.387, 0.566], ["Ga", 0.8637, 0.6142, 0.48], ["O", 0.4588, 0.2128, 0.4121], ["Ga", 0.0805, 0.2344, 0.3722], ["O", 0.3655, 0.9811, 0.2993], ["O", 0.762, 0.4695, 0.4322], ["Ga", 0.3067, 0.4182, 0.7076], ["O", 0.2401, 0.5502, 0.7327], ["O", 0.4767, 0.4784, 0.4555], ["O", 0.469, 0.9123, 0.7356], ["O", 0.2435, 0.6942, 0.3164], ["Hf", 0.7665, 0.3013, 0.4774], ["Ga", 0.2923, 0.5773, 0.3394], ["O", 0.1097, 0.4928, 0.8163], ["O", 0.1846, 0.1392, 0.6253], ["Ga", 0.3449, 0.9394, 0.6097], ["O", 0.1408, 0.2132, 0.3075], ["Ga", 0.2892, 0.2136, 0.5554], ["O", 0.4022, 0.3135, 0.6996], ["O", 0.961, 0.2679, 0.629], ["O", 0.8693, 0.2547, 0.5277], ["O", 0.8214, 0.6229, 0.2785], ["O", 0.7986, 0.2225, 0.4127], ["Hf", 0.07, 0.3523, 0.5019], ["Ga", 0.2149, 0.7869, 0.4694], ["Ga", 0.2665, 0.496, 0.8012], ["Ga", 0.8387, 0.0814, 0.4289], ["O", 0.9193, 0.4613, 0.3572], ["O", 0.0971, 0.4893, 0.5563], ["O", 0.1997, 0.0555, 0.733], ["O", 0.5745, 0.795, 0.6667], ["O", 0.5928, 0.4576, 0.2383], ["Hf", 0.8896, 0.1708, 0.6985], ["Ga", 0.3071, 0.1375, 0.6756], ["Ga", 0.4186, 0.5301, 0.5888], ["O", 0.3921, 0.501, 0.3107], ["O", 0.4358, 0.6097, 0.82], ["Ga", 0.6263, 0.6563, 0.672], ["O", 0.9324, 0.5611, 0.8052], ["O", 0.3883, 0.7883, 0.4703], ["O", 0.576, 0.7455, 0.4938], ["O", 0.5964, 0.0881, 0.4751], ["O", 0.2567, 0.48, 0.4698], ["Ga", 0.9482, 0.4493, 0.8519], ["O", 0.1158, 0.2577, 0.6961], ["H", 0.5674, 0.4556, 0.2041], ["H", 0.7406, 0.5739, 0.2563], ["H", 0.9367, 0.221, 0.2918], ["H", 0.2587, 0.0764, 0.219], ["H", 0.7035, 0.8593, 0.8392], ["H", 0.0812, 0.5857, 0.9133], ["H", 0.7717, 0.1043, 0.8594], ["H", 0.7265, 0.0167, 0.9065]]}, "structure_after_r2scan": {"lattice_angstrom": [[11.424, 0.0, 0.0], [-5.712, 9.894, 0.0], [0.0, 0.0, 26.96]], "sites_fractional": [["W", 0.0956, 0.6559, 0.068], ["Se", 0.7633, 0.322, 0.0051], ["Se", 0.7617, 0.3228, 0.1297], ["W", 0.2619, 0.9889, 0.0674], ["Se", 0.9298, 0.656, 0.0055], ["Se", 0.9278, 0.6552, 0.1295], ["W", 0.0953, 0.1559, 0.0678], ["Se", 0.7623, 0.8235, 0.005], ["Se", 0.7618, 0.822, 0.1296], ["W", 0.2636, 0.4889, 0.0684], ["Se", 0.9289, 0.1563, 0.0059], ["Se", 0.9286, 0.1554, 0.13], ["W", 0.4285, 0.8221, 0.0678], ["Se", 0.0975, 0.4885, 0.0072], ["Se", 0.0959, 0.489, 0.1302], ["W", 0.4267, 0.3207, 0.0667], ["Se", 0.095, 0.9892, 0.0056], ["Se", 0.0934, 0.987, 0.129], ["W", 0.5955, 0.6578, 0.0668], ["Se", 0.2607, 0.3223, 0.0055], ["Se", 0.2625, 0.3214, 0.13], ["W", 0.7625, 0.989, 0.0678], ["Se", 0.4276, 0.6556, 0.0055], ["Se", 0.4302, 0.6568, 0.1299], ["W", 0.5959, 0.1567, 0.0674], ["Se", 0.2617, 0.8217, 0.0058], ["Se", 0.2624, 0.823, 0.1299], ["W", 0.7635, 0.4886, 0.0668], ["Se", 0.4285, 0.1548, 0.0051], ["Se", 0.4289, 0.1562, 0.1289], ["W", 0.9274, 0.8214, 0.0672], ["Se", 0.5954, 0.4892, 0.0052], ["Se", 0.5948, 0.4893, 0.1268], ["W", 0.9284, 0.3222, 0.0681], ["Se", 0.5957, 0.9891, 0.0059], ["Se", 0.5955, 0.9899, 0.1295], ["O", 0.2059, 0.8016, 0.5757], ["O", 0.3821, 0.6541, 0.5648], ["O", 0.8723, 0.6477, 0.5957], ["O", 0.6166, 0.6199, 0.6004], ["O", 0.0585, 0.7161, 0.4994], ["Ga", 0.8039, 0.2712, 0.3453], ["O", 0.4931, 0.9585, 0.5629], ["Ga", 0.8637, 0.8947, 0.7641], ["O", 0.4882, 0.5869, 0.7144], ["O", 0.6643, 0.5224, 0.7765], ["Hf", 0.7635, 0.9492, 0.3234], ["Ga", 0.8532, 0.631, 0.7705], ["Ga", 0.4451, 0.6323, 0.4548], ["O", 0.9225, 0.5898, 0.7156], ["O", 0.4022, 0.9517, 0.3897], ["O", 0.3204, 0.972, 0.4824], ["Ga", 0.5357, 0.945, 0.4272], ["O", 0.4457, 0.2386, 0.3099], ["Ga", 0.3032, 0.0849, 0.4383], ["O", 0.6862, 0.5212, 0.6716], ["O", 0.7575, 0.3849, 0.6169], ["O", 0.6347, 0.9307, 0.2738], ["O", 0.2771, 0.274, 0.3874], ["O", 0.1684, 0.7013, 0.4071], ["O", 0.6965, 0.8916, 0.5667], ["O", 0.2706, 0.3416, 0.7756], ["O", 0.6312, 0.1218, 0.3347], ["O", 0.7357, 0.6117, 0.5135], ["O", 0.5855, 0.1641, 0.2288], ["Ga", 0.0222, 0.9719, 0.6262], ["O", 0.9242, 0.9555, 0.2775], ["Ga", 0.1506, 0.1722, 0.7509], ["Ga", 0.5832, 0.391, 0.438], ["O", 0.9414, 0.3544, 0.7285], ["O", 0.4548, 0.6536, 0.3856], ["O", 0.8498, 0.9928, 0.4828], ["Ga", 0.7142, 0.9507, 0.629], ["O", 0.6368, 0.2594, 0.7341], ["O", 0.7161, 0.7565, 0.3254], ["Ga", 0.4755, 0.1216, 0.3524], ["Ga", 0.5881, 0.081, 0.7038], ["O", 0.3026, 0.4548, 0.6368], ["Hf", 0.8097, 0.5352, 0.3503], ["O", 0.0741, 0.8656, 0.658], ["Hf", 0.236, 0.8397, 0.3411], ["O", 0.2417, 0.1275, 0.2255], ["O", 0.9761, 0.8199, 0.7704], ["O", 0.9989, 0.4428, 0.46], ["O", 0.157, 0.4301, 0.3661], ["O", 0.9348, 0.7389, 0.3623], ["O", 0.1724, 0.2768, 0.5526], ["Ga", 0.597, 0.6481, 0.7776], ["Hf", 0.6766, 0.4747, 0.5675], ["O", 0.8428, 0.462, 0.5281], ["Ga", 0.5537, 0.0302, 0.2715], ["O", 0.7463, 0.1053, 0.7449], ["O", 0.7305, 0.3662, 0.3086], ["Ga", 0.9183, 0.7973, 0.2974], ["Ga", 0.1176, 0.8623, 0.7235], ["Ga", 0.5892, 0.3006, 0.2628], ["Hf", 0.9206, 0.3863, 0.5877], ["O", 0.3315, 0.7716, 0.6434], ["O", 0.621, 0.4922, 0.3699], ["O", 0.9648, 0.0769, 0.7564], ["O", 0.191, 0.7564, 0.7362], ["Ga", 0.0341, 0.7691, 0.5649], ["Ga", 0.3432, 0.3151, 0.3216], ["Ga", 0.3126, 0.3473, 0.4493], ["Hf", 0.4129, 0.7452, 0.7025], ["Ga", 0.7843, 0.2687, 0.7713], ["O", 0.2812, 0.1949, 0.4838], ["O", 0.8921, 0.0033, 0.6537], ["O", 0.9457, 0.0209, 0.379], ["Ga", 0.4848, 0.0883, 0.5188], ["O", 0.3781, 0.1046, 0.569], ["Ga", 0.9878, 0.8899, 0.4046], ["Ga", 0.5183, 0.819, 0.5387], ["O", 0.7364, 0.8081, 0.8144], ["O", 0.978, 0.8997, 0.5622], ["O", 0.5996, 0.2987, 0.5038], ["Ga", 0.5975, 0.3959, 0.7208], ["Ga", 0.2112, 0.642, 0.5968], ["O", 0.0497, 0.2305, 0.4384], ["O", 0.9759, 0.5069, 0.9143], ["Hf", 0.7927, 0.8261, 0.5161], ["Ga", 0.0747, 0.5122, 0.4006], ["O", 0.8229, 0.2879, 0.8357], ["O", 0.1727, 0.9637, 0.396], ["O", 0.7165, 0.102, 0.6534], ["Ga", 0.8701, 0.5586, 0.6522], ["O", 0.0373, 0.5498, 0.6342], ["O", 0.7514, 0.016, 0.869], ["O", 0.8924, 0.7866, 0.4567], ["O", 0.6824, 0.9491, 0.3937], ["O", 0.7424, 0.7533, 0.7254], ["Ga", 0.1485, 0.2879, 0.6212], ["O", 0.4239, 0.059, 0.6637], ["Ga", 0.5656, 0.6077, 0.3482], ["O", 0.9011, 0.1856, 0.3206], ["Ga", 0.1169, 0.0504, 0.2736], ["Hf", 0.0735, 0.5584, 0.7472], ["O", 0.1117, 0.8891, 0.2949], ["O", 0.4565, 0.3871, 0.5655], ["Ga", 0.8788, 0.6123, 0.4788], ["O", 0.4759, 0.2119, 0.4118], ["Ga", 0.096, 0.2325, 0.3707], ["O", 0.3833, 0.9793, 0.2983], ["O", 0.7764, 0.4662, 0.4314], ["Ga", 0.3212, 0.4223, 0.7056], ["O", 0.2538, 0.553, 0.7307], ["O", 0.4908, 0.4767, 0.4548], ["O", 0.4852, 0.9158, 0.7327], ["O", 0.2594, 0.692, 0.3157], ["Hf", 0.7815, 0.2995, 0.4762], ["Ga", 0.3076, 0.5744, 0.3382], ["O", 0.1243, 0.4964, 0.8159], ["O", 0.2001, 0.1403, 0.6238], ["Ga", 0.3602, 0.9415, 0.6081], ["O", 0.1571, 0.211, 0.3064], ["Ga", 0.3046, 0.2141, 0.5542], ["O", 0.4182, 0.3174, 0.6978], ["O", 0.9779, 0.2709, 0.6273], ["O", 0.8856, 0.2554, 0.5267], ["O", 0.8423, 0.622, 0.2774], ["O", 0.8158, 0.2216, 0.4119], ["Hf", 0.0852, 0.3526, 0.5008], ["Ga", 0.2316, 0.7885, 0.4681], ["Ga", 0.2809, 0.5009, 0.7995], ["Ga", 0.8555, 0.08, 0.4279], ["O", 0.9361, 0.4616, 0.3567], ["O", 0.1123, 0.4905, 0.555], ["O", 0.2135, 0.0582, 0.731], ["O", 0.586, 0.799, 0.6619], ["O", 0.6082, 0.4616, 0.2435], ["Hf", 0.9064, 0.1741, 0.6966], ["Ga", 0.3231, 0.1412, 0.6743], ["Ga", 0.4332, 0.5318, 0.5863], ["O", 0.4066, 0.4982, 0.3096], ["O", 0.452, 0.6201, 0.8144], ["Ga", 0.6405, 0.6624, 0.6685], ["O", 0.95, 0.566, 0.8045], ["O", 0.4053, 0.7889, 0.4691], ["O", 0.5915, 0.7436, 0.4926], ["O", 0.6127, 0.0876, 0.4737], ["O", 0.2718, 0.4804, 0.4687], ["Ga", 0.962, 0.453, 0.8518], ["O", 0.132, 0.2604, 0.6943], ["H", 0.5777, 0.4665, 0.2105], ["H", 0.7583, 0.5726, 0.2565], ["H", 0.9522, 0.2201, 0.2903], ["H", 0.2874, 0.0761, 0.2217], ["H", 0.7186, 0.8659, 0.8368], ["H", 0.0481, 0.5991, 0.9178], ["H", 0.7753, 0.1054, 0.8562], ["H", 0.7002, 0.0056, 0.8987]]}, "definitions": "The barrier for holes is the channel's valence edge less the insulator's, and that for electrons is the insulator's conduction edge less the channel's. By our own rule, the glass's valence edge passes over one filled level for every 20 anions, which in oxides usually puts it 0.2 to 0.7 eV under the highest, and with nitrogen can put it further. Its conduction edge passes over up to as many empty levels that are spread over fewer than ten atoms.", "run_times": ["r²SCAN and HSE06 on the channel in our DFT code, 2 runs (3 to 12 atoms): 24 to 45 s each on 16 vCPUs (AMD EPYC, Intel Xeon).", "melt, quench and vibrations of the glass with PET-MAD, 6 runs (117 atoms): 2,492 to 3,789 s each on 4 vCPUs (AMD EPYC).", "r²SCAN relaxation of the glass in our DFT code, 6 runs (117 atoms): 137 to 521 s each on 16 vCPUs (AMD EPYC, Intel Xeon).", "levels of the glass in our DFT code, once with HSE06 and twice with dielectric-dependent PBE0, 6 runs (117 atoms): 489 to 868 s each on 16 vCPUs (AMD EPYC).", "melt and quench of the film with PET-MAD, 16 runs (155 atoms): 986 to 3,348 s each on 4 vCPUs (AMD EPYC, Intel Xeon).", "relaxation of the sheet on the film with PET-MAD and D3, 16 runs (191 atoms): 462 to 905 s each on 4 vCPUs (AMD EPYC, Intel Xeon).", "r²SCAN+rVV10 relaxation of the stack in our DFT code, 16 runs (191 atoms): 114 to 314 s each on 16 vCPUs (AMD EPYC, Intel Xeon)."]}